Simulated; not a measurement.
{"formula": "C18H17ClFNOS", "space_group": "P2_1", "property": "band gap", "method": {"name": "HSE06, without phonons or spin–orbit coupling, but for the values that name the coupling", "program": "dft", "known_error": ""}, "notes": ["Coordinates of k are in the reciprocal axes of the conventional cell."], "values": {"band_gap_eV": 3.87, "gap_type": "indirect", "valence_top_at": "zone-boundary point k = (0.5, 0, 0)", "conduction_bottom_at": "Γ", "least_direct_gap_eV": 3.9, "least_direct_gap_at": "zone-boundary point k = (0.5, 0, −0.5)", "band_gap_with_spin_orbit_eV": 3.87}, "structure": {"cell": {"a": 9.774, "b": 8.475, "c": 10.398, "beta": 111.17}, "sites": [["C", "2a", -0.006, 0, 0.2584], ["C", "2a", 0.0349, 0.8037, 0.4838], ["C", "2a", 0.1023, 0.3099, 0.6222], ["C", "2a", 0.1213, 0.4093, 0.7337], ["C", "2a", 0.1318, 0.9942, 0.3647], ["C", "2a", 0.1502, 0.8949, 0.478], ["C", "2a", 0.1645, 0.0925, 0.991], ["C", "2a", 0.1779, 1.0017, 0.8846], ["C", "2a", 0.2233, 0.6128, 0.2774], ["C", "2a", 0.2369, 0.4889, 0.3898], ["C", "2a", 0.2467, 0.1713, 0.2429], ["C", "2a", 0.2581, 0.0695, 0.127], ["C", "2a", 0.2864, 0.8881, 0.9156], ["C", "2a", 0.3727, 0.4065, 0.1776], ["C", "2a", 0.3732, 0.2909, 0.2913], ["C", "2a", 0.3692, 0.3868, 0.4125], ["C", "2a", 0.3687, 0.9564, 0.1558], ["C", "2a", 0.3828, 0.8659, 0.0504], ["H", "2a", 0.0243, 0.5738, 0.8312], ["H", "2a", 0.0524, 0.7262, 0.5714], ["H", "2a", 0.081, 0.1837, 0.9675], ["H", "2a", 0.1069, 1.0189, 0.778], ["H", "2a", 0.1252, 0.6844, 0.2587], ["H", "2a", 0.1926, 0.2392, 0.6168], ["H", "2a", 0.138, 0.416, 0.3586], ["H", "2a", 0.1444, 0.2382, 0.2022], ["H", "2a", 0.2272, 0.4167, 0.8169], ["H", "2a", 0.2567, 0.8895, 0.5608], ["H", "2a", 0.248, 0.5476, 0.4865], ["H", "2a", 0.3177, 0.6926, 0.3116], ["H", "2a", 0.3481, 0.0417, 0.4223], ["H", "2a", 0.3798, 0.3425, 0.0893], ["H", "2a", 0.4447, 0.9377, 0.2603], ["H", "2a", 0.4682, 0.484, 0.2164], ["H", "2a", 0.4778, 0.2266, 0.326], ["O", "2a", 0.4763, 0.392, 0.5194], ["N", "2a", 0.2487, 0.0868, 0.3649], ["S", "2a", 0.2081, 0.5243, 0.1146], ["Cl", "2a", 0.4794, 0.2269, 0.9152], ["F", "2a", 0.3001, 0.7984, 0.8144]], "relaxed_in": "r²SCAN+rVV10", "starting_structure": "a measured one from the Crystallography Open Database"}, "ground_state": {"method": "r²SCAN+rVV10", "program": "dft", "energy_above_hull_meV_per_atom": 222, "band_gap_eV": 2.95, "magnetic_order": "none"}, "notes_on_the_results": {"notes": ["Spin–orbit coupling doesn't change the gap in r²SCAN on this structure, and so is taken not to change HSE06's.", "The remaining notes are on the crystal's structure and ground state.", "Its volume ends 6% smaller than in the measured structure from which it began. The calculation leaves out thermal and zero-point expansion."]}, "run_times": {"this_property": ["HSE06 single point with band energies (80 atoms, 12 k-points, bands at 6 k-points): 66 s on 32 vCPUs (Intel Xeon).", "r²SCAN single point, 2 runs (80 atoms): 25 s (18 k-points) and 65 s (60 k-points) on 16 vCPUs (Intel Xeon).", "r²SCAN single point with band energies, 2 runs (80 atoms, 18 k-points): 48 s (bands at 27 k-points) and 1.9 min (bands at 60 k-points) on 16 vCPUs (Intel Xeon).", "r²SCAN+SOC single point with band energies (80 atoms, 18 k-points, with a search for the band edges over many further k-points): 8.6 min on 16 vCPUs (Intel Xeon).", "Together these used 4.0 vCPU-hours.", "Of these, the runs added for a study of the band edges with spin–orbit coupling (methods run: r²SCAN, r²SCAN+SOC) used 3.4 vCPU-hours.", "A calculation may also rest on runs that weren't added for it."]}}